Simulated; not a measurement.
{"formula": "ScRuSi2", "space_group": "Pnma", "property": "orbital make-up of the electronic states", "method": {"name": "r²SCAN, with Löwdin's projections of the states", "program": "our DFT code", "known_error": "In our tests on 61 crystals, our DFT code and VASP agreed within 0.05 eV on a centre and 1 point on a share nine times in ten, but another choice of orbitals often changes a share by 10 to 60% of itself, and typically moves a centre by 0.1 eV, or by 0.3 for an early metal's d and 0.7 for a metal's p."}, "notes": ["Our DFT code projects the states on free atoms' orbitals, made orthogonal by Löwdin's method, and our own script averages over energy, so counts and shares are approximate.", "A shell's centre is the mean energy of the middle 80% of its filled states, over all its element's atoms, and its marks are the means around their 10% and 90% points. Its count includes its share of the bonds, so a formally empty shell has one too.", "Energies are from the Fermi level, and states are counted down to −12 eV, or −17 for Sc 3d and Si 3p. A shell may have gaps between its marks, so its centre is a mean and needn't be a level. Weight in a distant band can pull a mark far out, and the centre too.", "Densities of states are of both spins, and are converged to about 5%, except beside narrow peaks and in dips. Those at the Fermi level are averaged over about 0.1 eV, so beside a steep edge they take in its tail.", "The rest of the states lies in shells that aren't named, such as most elements' outer s, or in no orbital, as between the atoms. Most metals' empty p shells aren't projected on, so their neighbours' counts and shares take in part of that weight.", "The d shell of Sc is wide enough to take in part of the neighbours' states, so its weight in the filled states and at the Fermi level can be too high."], "structure": {"cell": {"a": 6.376, "b": 4.011, "c": 9.652}, "sites": [["Sc", "4c", 0.2258, 0.25, 0.1852], ["Ru", "4c", 0.091, 0.25, 0.9023], ["Si", "4c", 0.247, 0.25, 0.4786], ["Si", "4c", 0.4661, 0.25, 0.838]], "relaxed_in": "r²SCAN", "starting_structure": "a calculated one from the Alexandria database"}, "values": {"filled_shells": {"Sc 3d": {"electrons_per_atom": 1.9, "centre_eV": -2.21, "lower_mark_eV": -6.7, "upper_mark_eV": -0.3}, "Ru 4d": {"electrons_per_atom": 7.6, "centre_eV": -2.63, "lower_mark_eV": -5.2, "upper_mark_eV": -0.7}, "Si 3p": {"electrons_per_atom": 2.8, "centre_eV": -3.55, "lower_mark_eV": -7.2, "upper_mark_eV": -0.9}}, "states_at_the_fermi_level_per_eV_per_atom": 0.51, "mean_states_per_eV_per_atom_in_ranges_from_the_fermi_level": {"−1.5 to 0 eV": 0.69, "−0.3 to 0 eV": 0.63, "0 to 0.3 eV": 0.38, "0 to 1.5 eV": 0.27}, "shares_at_the_fermi_level_percent": {"Ru 4d": 38, "Sc 3d": 32, "Si 3p": 21, "the rest": 9}, "states_at_the_fermi_level_per_eV_per_atom_of_its_element": {"Sc 3d": 0.65, "Ru 4d": 0.78, "Si 3p": 0.22}}, "ground_state": {"method": "r²SCAN", "program": "our DFT code", "energy_above_hull_meV_per_atom": 62, "magnetic_order": "none"}, "notes_on_the_results": {"notes": ["Within 1.5 eV of the Fermi level the density of states, per eV and atom and averaged over about 0.1 eV, is highest (0.87) at the lower end of that range. Within 1.5 eV of the Fermi level it is lowest (0.18) at +1.00 eV."]}, "run_times": {"this_property": ["Our DFT code, r²SCAN single point with density of states (16 atoms, 216 k-points, 1,232-point k-mesh for the density of states): 30 s on 16 vCPUs (AMD EPYC)."]}}